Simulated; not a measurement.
{"material": "monolayer PbI₂ on HfN(100)", "family": "contacts to monolayer semiconductors", "design": {"channel": "PbI2", "contact": "HfN", "face": null}, "system": "monolayer PbI₂ on HfN(100)", "channel": "PbI₂", "contact": "HfN", "contact_structure": "rock salt", "contact_face": "(100)", "method": "One unstrained sheet on a slab of the contact, relaxed in r²SCAN+rVV10 by our DFT code, with 0.1 eV of Gaussian smearing, from a structure that the learned potential PET-MAD had chosen and relaxed. The Fermi level and the electrostatic potential are from r²SCAN+rVV10 single points in our DFT code. The work of separation is from r²SCAN+rVV10 single points on the whole and its two parts, in our DFT code. The free sheet's HSE06 band edges, from our DFT code, with spin–orbit shifts from HSE06 runs with and without the coupling in our DFT code, are placed by the electrostatic potential at the sheet's innermost atoms. The values are the cells' weighted mean. The check against measurements used spin–orbit shifts from r²SCAN+rVV10 in VASP, and wasn't repeated with the shifts that are used here.", "check_against_measurements": {"summary": "Against published spectra of 18 monolayers on clean conductors (such as those of Bruix et al.), hole barriers were 0.20 eV off (root mean square, and 0.64 at worst), and the change from one channel to another 0.13 eV off, while three monolayer transistors' electron barriers (Xing et al. and Liu et al.) were 0.16 to 0.63 eV under the calculated ones. The change from one contact to another is much less sure: in those spectra it was 0.23 eV off, no better than predicting no change (0.20), and in devices, mostly of thicker flakes that were calculated as one sheet, it was 0.34 eV off against 0.42, a gain that rests on one laboratory's series, with only 5 of 14 large calculated changes measured at half their size or more. One more measured contact gave no result, as its relaxation didn't settle. A later comparison, with one spectrum each of MoSSe, WSSe, PtTe₂, phosphorene, arsenene and PbI₂ (such as that of Sakano et al.), was worse: their hole barriers were 0.38 eV off (0.73 for phosphorene), and a change of channel 0.41 eV, against 0.73 for predicting none. Beyond those, only the dichalcogenides of Mo and W, PtSe₂, InSe and GaSe were compared. The other properties, the metallic compounds and most of the other contacts weren't.", "properties": {"electron barrier": {"bar": "missed, with an error of 0.23 eV in a change of contact in spectra, against 0.20 for predicting no change, though it met the bar in devices and, over all the spectra, for a change of channel", "least_change_taken_as_resolved": "0.45 eV"}, "hole barrier": {"bar": "missed, with an error of 0.23 eV in a change of contact in spectra, against 0.20 for predicting no change, though it met the bar in devices and, over all the spectra, for a change of channel", "least_change_taken_as_resolved": "0.45 eV"}}, "failed": {"a barrier's change between two contacts, against spectra": "an error in a change of 0.23 eV, against a bar of 0.40 and 0.20 for predicting no change, though it beat that against devices"}}, "limits": "This is an ideal, clean and static contact to an undoped sheet, unlike a metal that is evaporated straight onto one. The free sheet's edges are moved rigidly, which leaves out the contact's screening of the gap and the mixing of their states. Barriers read from transistors can be far lower. Only pure Fe, Co and Ni have spin, and no charge density wave is looked for, though a contact's free top layer can relax into one. The sheet can shift one thin slab's work function by up to about 0.3 eV.", "caution": "Some of these results are doubtful; see the notes after them.", "definitions": "The electron barrier is the sheet's conduction edge less the Fermi level, and the hole barrier the Fermi level less its valence edge. The spacing is between the two facing planes of atoms. The work of separation parts the two without letting either relax.", "free_sheet": {"structure": "1T", "lattice_A": [4.556, 4.556], "ionisation_energy_eV": 6.732, "electron_affinity_eV": 4.278}, "values": {"electron_barrier_eV": 0.141, "hole_barrier_eV": 2.313, "work_function_of_slab_underside_eV": 2.297, "vacuum_level_change_on_adding_sheet_eV": 1.872, "rigid_work_of_separation_J_per_m2": 1.627, "spacing_between_outer_planes_A": 3.013}, "cells": [{"contact_thickness": "4 planes", "contact_strains": [0.0091, -0.029], "area_A2": 89.87, "weight": 0.5, "values": {"electron_barrier_eV": 0.104, "hole_barrier_eV": 2.35, "work_function_of_slab_underside_eV": 2.318, "vacuum_level_change_on_adding_sheet_eV": 1.797, "rigid_work_of_separation_J_per_m2": 1.657, "spacing_between_outer_planes_A": 3.015}, "largest_force_eV_per_A": 0.012, "structure_from_learned_potential": {"cell_A": [[4.556, 0.0, 0.0], [-2.278, 19.727, 0.0], [0.0, 0.0, 28.301]], "symbols": ["I", "Pb", "I", "I", "Pb", "I", "I", "Pb", "I", "I", "Pb", "I", "I", "Pb", "I", "Hf", "Hf", "Hf", "Hf", "Hf", "Hf", "Hf", "Hf", "Hf", "N", "N", "N", "N", "N", "N", "N", "N", "N", "Hf", "Hf", "Hf", "Hf", "Hf", "Hf", "Hf", "Hf", "Hf", "N", "N", "N", "N", "N", "N", "N", "N", "N", "Hf", "Hf", "Hf", "Hf", "Hf", "Hf", "Hf", "Hf", "Hf", "N", "N", "N", "N", "N", "N", "N", "N", "N", "Hf", "Hf", "Hf", "Hf", "Hf", "Hf", "Hf", "Hf", "Hf", "N", "N", "N", "N", "N", "N", "N", "N", "N"], "positions_A": [[0.072, 2.298, 20.506], [0.059, 4.624, 18.601], [2.339, 2.864, 16.919], [2.334, 5.988, 20.347], [2.267, 9.005, 19.04], [4.547, 7.874, 16.888], [-0.011, 10.02, 20.891], [0.001, 13.476, 19.263], [2.281, 11.388, 16.916], [2.28, 13.65, 21.302], [-0.02, 16.636, 19.026], [2.273, 15.34, 16.919], [-2.289, 17.9, 20.959], [0.078, 19.814, 19.125], [2.332, 19.345, 16.88], [2.281, 2.204, 13.892], [0.003, 0.002, 13.904], [2.278, 6.58, 13.823], [0.0, 4.376, 13.813], [2.28, 10.959, 13.927], [0.001, 8.755, 13.893], [2.279, 15.344, 13.903], [0.002, 13.146, 13.828], [0.002, 17.538, 13.824], [0.005, 19.731, 13.916], [2.28, 17.532, 13.877], [2.277, 4.404, 13.887], [0.004, 2.197, 13.913], [2.28, 8.763, 13.909], [0.0, 6.553, 13.869], [2.281, 13.154, 13.875], [0.002, 10.954, 13.914], [0.001, 15.343, 13.92], [0.0, 2.192, 11.592], [2.278, 0.0, 11.592], [0.0, 6.576, 11.592], [2.278, 4.384, 11.592], [0.0, 10.959, 11.592], [2.278, 8.768, 11.592], [0.0, 15.343, 11.592], [2.278, 13.151, 11.592], [2.278, 17.535, 11.592], [0.0, 0.0, 11.705], [0.0, 17.535, 11.705], [0.0, 4.384, 11.705], [2.278, 2.192, 11.705], [0.0, 8.768, 11.705], [2.278, 6.576, 11.705], [0.0, 13.151, 11.705], [2.278, 10.959, 11.705], [2.278, 15.343, 11.705], [2.278, 2.192, 9.394], [0.0, 0.0, 9.394], [2.278, 6.576, 9.394], [0.0, 4.384, 9.394], [2.278, 10.959, 9.394], [0.0, 8.768, 9.394], [2.278, 15.343, 9.394], [0.0, 13.151, 9.394], [0.0, 17.535, 9.394], [2.278, 0.0, 9.311], [2.278, 17.535, 9.311], [2.278, 4.384, 9.311], [0.0, 2.192, 9.311], [2.278, 8.768, 9.311], [0.0, 6.576, 9.311], [2.278, 13.151, 9.311], [0.0, 10.959, 9.311], [0.0, 15.343, 9.311], [0.0, 2.192, 7.193], [0.0, 19.727, 7.193], [0.0, 6.576, 7.193], [2.278, 4.384, 7.193], [0.0, 10.959, 7.193], [2.278, 8.768, 7.193], [0.0, 15.343, 7.193], [2.278, 13.151, 7.193], [2.278, 17.535, 7.193], [-2.278, 19.727, 7.0], [0.0, 17.535, 7.0], [0.0, 4.384, 7.0], [2.278, 2.192, 7.0], [0.0, 8.768, 7.0], [2.278, 6.576, 7.0], [0.0, 13.151, 7.0], [2.278, 10.959, 7.0], [2.278, 15.343, 7.0]]}, "structure_after_dft": {"cell_A": [[4.556, 0.0, 0.0], [-2.278, 19.727, 0.0], [0.0, 0.0, 28.301]], "symbols": ["I", "Pb", "I", "I", "Pb", "I", "I", "Pb", "I", "I", "Pb", "I", "I", "Pb", "I", "Hf", "Hf", "Hf", "Hf", "Hf", "Hf", "Hf", "Hf", "Hf", "N", "N", "N", "N", "N", "N", "N", "N", "N", "Hf", "Hf", "Hf", "Hf", "Hf", "Hf", "Hf", "Hf", "Hf", "N", "N", "N", "N", "N", "N", "N", "N", "N", "Hf", "Hf", "Hf", "Hf", "Hf", "Hf", "Hf", "Hf", "Hf", "N", "N", "N", "N", "N", "N", "N", "N", "N", "Hf", "Hf", "Hf", "Hf", "Hf", "Hf", "Hf", "Hf", "Hf", "N", "N", "N", "N", "N", "N", "N", "N", "N"], "positions_A": [[0.033, 2.216, 20.574], [0.033, 4.568, 18.727], [2.308, 2.986, 16.897], [2.308, 5.97, 20.454], [2.293, 8.917, 18.964], [4.57, 7.695, 16.84], [0.015, 9.983, 20.779], [0.008, 13.48, 19.205], [2.285, 11.34, 16.887], [2.286, 13.556, 21.241], [0.006, 16.623, 19.027], [2.283, 15.331, 16.887], [-2.27, 17.758, 20.948], [0.031, 19.755, 19.097], [2.302, 19.386, 16.854], [2.278, 2.204, 13.875], [0.0, 0.004, 13.886], [2.277, 6.579, 13.818], [-0.001, 4.379, 13.814], [2.278, 10.956, 13.906], [0.0, 8.754, 13.874], [2.278, 15.346, 13.893], [0.0, 13.148, 13.816], [0.0, 17.539, 13.817], [0.001, 19.73, 13.882], [2.278, 17.531, 13.84], [2.277, 4.403, 13.847], [0.001, 2.195, 13.878], [2.278, 8.766, 13.883], [-0.001, 6.556, 13.821], [2.278, 13.156, 13.845], [0.001, 10.956, 13.875], [0.0, 15.344, 13.882], [0.0, 2.192, 11.572], [2.278, 0.0, 11.572], [0.0, 6.576, 11.572], [2.278, 4.384, 11.572], [0.0, 10.959, 11.572], [2.278, 8.768, 11.572], [0.0, 15.343, 11.572], [2.278, 13.151, 11.572], [2.278, 17.535, 11.572], [0.0, 0.0, 11.712], [0.0, 17.535, 11.712], [0.0, 4.384, 11.712], [2.278, 2.192, 11.712], [0.0, 8.768, 11.712], [2.278, 6.576, 11.712], [0.0, 13.151, 11.712], [2.278, 10.959, 11.712], [2.278, 15.343, 11.712], [2.278, 2.192, 9.417], [0.0, 0.0, 9.417], [2.278, 6.576, 9.417], [0.0, 4.384, 9.417], [2.278, 10.959, 9.417], [0.0, 8.768, 9.417], [2.278, 15.343, 9.417], [0.0, 13.151, 9.417], [0.0, 17.535, 9.417], [2.278, 0.0, 9.294], [2.278, 17.535, 9.294], [2.278, 4.384, 9.294], [0.0, 2.192, 9.294], [2.278, 8.768, 9.294], [0.0, 6.576, 9.294], [2.278, 13.151, 9.294], [0.0, 10.959, 9.294], [0.0, 15.343, 9.294], [0.0, 2.192, 7.197], [0.0, 19.727, 7.197], [0.0, 6.576, 7.197], [2.278, 4.384, 7.197], [0.0, 10.959, 7.197], [2.278, 8.768, 7.197], [0.0, 15.343, 7.197], [2.278, 13.151, 7.197], [2.278, 17.535, 7.197], [-2.278, 19.727, 7.044], [0.0, 17.535, 7.044], [0.0, 4.384, 7.044], [2.278, 2.192, 7.044], [0.0, 8.768, 7.044], [2.278, 6.576, 7.044], [0.0, 13.151, 7.044], [2.278, 10.959, 7.044], [2.278, 15.343, 7.044]]}}, {"contact_thickness": "5 planes", "contact_strains": [0.0091, -0.029], "area_A2": 89.87, "weight": 0.5, "values": {"electron_barrier_eV": 0.178, "hole_barrier_eV": 2.276, "work_function_of_slab_underside_eV": 2.277, "vacuum_level_change_on_adding_sheet_eV": 1.946, "rigid_work_of_separation_J_per_m2": 1.597, "spacing_between_outer_planes_A": 3.011}, "largest_force_eV_per_A": 0.031, "structure_from_learned_potential": {"cell_A": [[4.556, 0.0, 0.0], [-2.278, 19.727, 0.0], [0.0, 0.0, 30.595]], "symbols": ["I", "Pb", "I", "I", "Pb", "I", "I", "Pb", "I", "I", "Pb", "I", "I", "Pb", "I", "Hf", "Hf", "Hf", "Hf", "Hf", "Hf", "Hf", "Hf", "Hf", "N", "N", "N", "N", "N", "N", "N", "N", "N", "Hf", "Hf", "Hf", "Hf", "Hf", "Hf", "Hf", "Hf", "Hf", "N", "N", "N", "N", "N", "N", "N", "N", "N", "Hf", "Hf", "Hf", "Hf", "Hf", "Hf", "Hf", "Hf", "Hf", "N", "N", "N", "N", "N", "N", "N", "N", "N", "Hf", "Hf", "Hf", "Hf", "Hf", "Hf", "Hf", "Hf", "Hf", "N", "N", "N", "N", "N", "N", "N", "N", "N", "Hf", "Hf", "Hf", "Hf", "Hf", "Hf", "Hf", "Hf", "Hf", "N", "N", "N", "N", "N", "N", "N", "N", "N"], "positions_A": [[2.318, 3.446, 23.182], [2.277, 6.892, 21.555], [4.587, 4.813, 19.212], [4.556, 7.073, 23.595], [6.81, 10.054, 21.302], [9.113, 8.77, 19.208], [4.541, 11.323, 23.236], [2.278, 13.239, 21.41], [4.559, 12.78, 19.167], [4.558, 15.45, 22.802], [4.547, 17.778, 20.898], [6.831, 16.019, 19.215], [2.275, 19.145, 22.648], [2.319, 22.153, 21.333], [4.598, 21.029, 19.18], [2.282, 2.178, 16.179], [0.001, 0.005, 16.104], [2.28, 6.572, 16.11], [0.004, 4.384, 16.216], [2.28, 10.962, 16.105], [0.002, 8.769, 16.19], [2.28, 15.357, 16.177], [0.002, 13.154, 16.19], [0.002, 17.527, 16.093], [0.001, 19.702, 16.172], [2.279, 17.557, 16.189], [2.283, 4.379, 16.217], [0.005, 2.187, 16.214], [2.281, 8.768, 16.225], [0.001, 6.579, 16.18], [2.281, 13.155, 16.219], [0.001, 10.956, 16.181], [0.003, 15.35, 16.216], [0.0, 2.192, 13.904], [2.278, 0.0, 13.904], [0.0, 6.576, 13.904], [2.278, 4.384, 13.904], [0.0, 10.959, 13.904], [2.278, 8.768, 13.904], [0.0, 15.343, 13.904], [2.278, 13.151, 13.904], [2.278, 17.535, 13.904], [0.0, 0.0, 13.961], [0.0, 17.535, 13.961], [0.0, 4.384, 13.961], [2.278, 2.192, 13.961], [0.0, 8.768, 13.961], [2.278, 6.576, 13.961], [0.0, 13.151, 13.961], [2.278, 10.959, 13.961], [2.278, 15.343, 13.961], [2.278, 2.192, 11.658], [0.0, 0.0, 11.658], [2.278, 6.576, 11.658], [0.0, 4.384, 11.658], [2.278, 10.959, 11.658], [0.0, 8.768, 11.658], [2.278, 15.343, 11.658], [0.0, 13.151, 11.658], [0.0, 17.535, 11.658], [2.278, 0.0, 11.634], [2.278, 17.535, 11.634], [2.278, 4.384, 11.634], [0.0, 2.192, 11.634], [2.278, 8.768, 11.634], [0.0, 6.576, 11.634], [2.278, 13.151, 11.634], [0.0, 10.959, 11.634], [0.0, 15.343, 11.634], [0.0, 2.192, 9.382], [0.0, 19.727, 9.382], [0.0, 6.576, 9.382], [2.278, 4.384, 9.382], [0.0, 10.959, 9.382], [2.278, 8.768, 9.382], [0.0, 15.343, 9.382], [2.278, 13.151, 9.382], [2.278, 17.535, 9.382], [-2.278, 19.727, 9.374], [0.0, 17.535, 9.374], [0.0, 4.384, 9.374], [2.278, 2.192, 9.374], [0.0, 8.768, 9.374], [2.278, 6.576, 9.374], [0.0, 13.151, 9.374], [2.278, 10.959, 9.374], [2.278, 15.343, 9.374], [2.278, 2.192, 7.215], [0.0, 0.0, 7.215], [2.278, 6.576, 7.215], [0.0, 4.384, 7.215], [2.278, 10.959, 7.215], [0.0, 8.768, 7.215], [2.278, 15.343, 7.215], [0.0, 13.151, 7.215], [0.0, 17.535, 7.215], [2.278, 0.0, 7.0], [2.278, 17.535, 7.0], [2.278, 4.384, 7.0], [0.0, 2.192, 7.0], [2.278, 8.768, 7.0], [0.0, 6.576, 7.0], [2.278, 13.151, 7.0], [0.0, 10.959, 7.0], [0.0, 15.343, 7.0]]}, "structure_after_dft": {"cell_A": [[4.556, 0.0, 0.0], [-2.278, 19.727, 0.0], [0.0, 0.0, 30.595]], "symbols": ["I", "Pb", "I", "I", "Pb", "I", "I", "Pb", "I", "I", "Pb", "I", "I", "Pb", "I", "Hf", "Hf", "Hf", "Hf", "Hf", "Hf", "Hf", "Hf", "Hf", "N", "N", "N", "N", "N", "N", "N", "N", "N", "Hf", "Hf", "Hf", "Hf", "Hf", "Hf", "Hf", "Hf", "Hf", "N", "N", "N", "N", "N", "N", "N", "N", "N", "Hf", "Hf", "Hf", "Hf", "Hf", "Hf", "Hf", "Hf", "Hf", "N", "N", "N", "N", "N", "N", "N", "N", "N", "Hf", "Hf", "Hf", "Hf", "Hf", "Hf", "Hf", "Hf", "Hf", "N", "N", "N", "N", "N", "N", "N", "N", "N", "Hf", "Hf", "Hf", "Hf", "Hf", "Hf", "Hf", "Hf", "Hf", "N", "N", "N", "N", "N", "N", "N", "N", "N"], "positions_A": [[2.291, 3.439, 23.072], [2.285, 6.889, 21.491], [4.563, 4.773, 19.182], [4.563, 6.997, 23.531], [6.838, 10.047, 21.294], [9.115, 8.76, 19.186], [4.559, 11.201, 23.231], [2.28, 13.207, 21.358], [4.557, 12.815, 19.142], [4.559, 15.379, 22.85], [4.558, 17.734, 20.998], [6.836, 16.113, 19.196], [2.28, 19.119, 22.729], [2.29, 22.097, 21.249], [4.57, 20.874, 19.142], [2.278, 2.177, 16.156], [-0.0, 0.007, 16.091], [2.278, 6.573, 16.094], [0.0, 4.38, 16.183], [2.278, 10.962, 16.092], [0.0, 8.771, 16.168], [2.278, 15.359, 16.155], [0.0, 13.157, 16.158], [-0.0, 17.529, 16.088], [-0.0, 19.708, 16.148], [2.278, 17.554, 16.169], [2.278, 4.381, 16.196], [0.0, 2.187, 16.207], [2.278, 8.768, 16.204], [0.0, 6.581, 16.172], [2.278, 13.154, 16.202], [0.0, 10.957, 16.168], [-0.0, 15.351, 16.203], [0.0, 2.192, 13.909], [2.278, 0.0, 13.909], [0.0, 6.576, 13.909], [2.278, 4.384, 13.909], [0.0, 10.959, 13.909], [2.278, 8.768, 13.909], [0.0, 15.343, 13.909], [2.278, 13.151, 13.909], [2.278, 17.535, 13.909], [0.0, 0.0, 13.936], [0.0, 17.535, 13.936], [0.0, 4.384, 13.936], [2.278, 2.192, 13.936], [0.0, 8.768, 13.936], [2.278, 6.576, 13.936], [0.0, 13.151, 13.936], [2.278, 10.959, 13.936], [2.278, 15.343, 13.936], [2.278, 2.192, 11.653], [0.0, 0.0, 11.653], [2.278, 6.576, 11.653], [0.0, 4.384, 11.653], [2.278, 10.959, 11.653], [0.0, 8.768, 11.653], [2.278, 15.343, 11.653], [0.0, 13.151, 11.653], [0.0, 17.535, 11.653], [2.278, 0.0, 11.644], [2.278, 17.535, 11.644], [2.278, 4.384, 11.644], [0.0, 2.192, 11.644], [2.278, 8.768, 11.644], [0.0, 6.576, 11.644], [2.278, 13.151, 11.644], [0.0, 10.959, 11.644], [0.0, 15.343, 11.644], [0.0, 2.192, 9.384], [0.0, 19.727, 9.384], [0.0, 6.576, 9.384], [2.278, 4.384, 9.384], [0.0, 10.959, 9.384], [2.278, 8.768, 9.384], [0.0, 15.343, 9.384], [2.278, 13.151, 9.384], [2.278, 17.535, 9.384], [-2.278, 19.727, 9.402], [0.0, 17.535, 9.402], [0.0, 4.384, 9.402], [2.278, 2.192, 9.402], [0.0, 8.768, 9.402], [2.278, 6.576, 9.402], [0.0, 13.151, 9.402], [2.278, 10.959, 9.402], [2.278, 15.343, 9.402], [2.278, 2.192, 7.239], [0.0, 0.0, 7.239], [2.278, 6.576, 7.239], [0.0, 4.384, 7.239], [2.278, 10.959, 7.239], [0.0, 8.768, 7.239], [2.278, 15.343, 7.239], [0.0, 13.151, 7.239], [0.0, 17.535, 7.239], [2.278, 0.0, 7.029], [2.278, 17.535, 7.029], [2.278, 4.384, 7.029], [0.0, 2.192, 7.029], [2.278, 8.768, 7.029], [0.0, 6.576, 7.029], [2.278, 13.151, 7.029], [0.0, 10.959, 7.029], [0.0, 15.343, 7.029]]}}], "notes_on_the_results": {"notes": ["a bond in the sheet has changed by over 10%, so the barriers only say where the free sheet's edges would lie"]}, "run_times": ["starting structure from the learned potential PET-MAD, 2 runs (87 to 105 atoms): 130 to 145 s each on 16 vCPUs (AMD EPYC).", "r²SCAN+rVV10 relaxation in our DFT code (87 atoms): 1,279 s on 16 vCPUs (AMD EPYC).", "r²SCAN+rVV10 single point in our DFT code, 2 runs (87 to 105 atoms): 213 to 319 s each on 60 vCPUs (Intel Xeon).", "r²SCAN+rVV10 single points on the whole and its two parts in our DFT code (87 atoms): 486 s on 16 vCPUs (AMD EPYC).", "r²SCAN+rVV10 relaxation in our DFT code (105 atoms): 780 s on 60 vCPUs (Intel Xeon).", "r²SCAN+rVV10 single points on the whole and its two parts in our DFT code (105 atoms): 499 s on 60 vCPUs (Intel Xeon).", "HSE06 run on the free sheet of PbI₂ for its spin–orbit shifts, without the coupling, started from r²SCAN, in our DFT code (3 atoms): 760 s on 16 vCPUs (Intel Xeon).", "HSE06 run on the free sheet of PbI₂ for its spin–orbit shifts, with the coupling, started from r²SCAN, in our DFT code (3 atoms): 3,174 s on 16 vCPUs (Intel Xeon)."]}